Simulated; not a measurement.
{"formula": "ScFe2In", "space_group": "Pmma", "property": "electric field gradients and quadrupole couplings", "method": {"name": "r²SCAN", "program": "dft", "known_error": "In our tests on 74 crystals, none a known magnet or with a U, 83 quadrupole couplings lay typically 10% from the measured ones, but small ones can be far off, and in four salts with nearly degenerate d orbitals Fe's Mössbauer splittings were mostly 1.6 to 3 times too large."}, "notes": ["The gradients are for atoms at rest. Vzz is the tensor's principal value of largest size. A coupling is the size of eQVzz/h, for the isotope's tabulated quadrupole moment Q (Stone, IAEA, INDC(NDS)-0833, 2021). A site's number counts its element's sites in the structure's order.", "Spin–orbit coupling is left out, which can move the gradients at and beside In. In our tests it moved some heavy elements' by next to nothing, and Bi's in Bi₂Se₃ by over half.", "The gradients are those of the magnetic state, whose order, uneven filling of the orbitals or slight distortion can give a site a gradient or an asymmetry that the structure's symmetry forbids. Where it makes a site's atoms differ, the largest is given. An NQR line leaves out the hyperfine field of that order, which would split it.", "The remaining notes are on the crystal's structure and ground state.", "r²SCAN puts the magnetic metals Cr, Fe and Co too low in energy beside many of their compounds, so one that has been made can seem unstable, most of all where that element is among its competing phases.", "r²SCAN can give a metal moments that are too large, or that the real one lacks, and can choose the wrong order."], "caution": "Some of these results are doubtful; see the notes after them.", "structure": {"cell": {"a": 4.905, "b": 4.01, "c": 6.969}, "sites": [["Sc", "2e", 0.25, 0, 0.2886], ["Fe", "2b", 0, 0.5, 0], ["Fe", "2e", 0.25, 0, 0.9101], ["In", "2f", 0.25, 0.5, 0.6398]], "relaxed_in": "r²SCAN", "starting_structure": "a calculated one from the Alexandria database"}, "values": {"sites": {"Sc": {"Vzz_1e21_V_per_m2": 2.03, "asymmetry": 0.9, "isotope": "45Sc", "quadrupole_coupling_size_MHz": 10.8, "highest_NQR_line_MHz": 2.11}, "Fe1": {"Vzz_1e21_V_per_m2": 8.64, "asymmetry": 0.14}, "Fe2": {"Vzz_1e21_V_per_m2": 6.62, "asymmetry": 0.67}, "In": {"Vzz_1e21_V_per_m2": 6.39, "asymmetry": 0.29, "Vzz_axis": "along a", "isotope": "115In", "quadrupole_coupling_size_MHz": 119, "highest_NQR_line_MHz": 19.7}}}, "ground_state": {"method": "r²SCAN", "program": "dft", "energy_above_hull_meV_per_atom": 78, "magnetic_order": "antiferromagnetic", "kind_of_order_is_decided_in_this_method": false}, "notes_on_the_results": {"notes": ["By Löwdin's projections, In's p orbital along the axis of Vzz holds 0.84 electrons, and the two across it 0.93 each on average. These counts move charge from anions to cations, so they compare only between sites with like neighbours, and to about 0.03 electron. In our tests an imbalance of under 0.2 electron followed the gradient poorly.", "At Sc, Fe1 and Fe2, a coarser mesh of k-points may change the gradient by up to a quarter, or by 0.04 × 10²¹ V/m² where it is small.", "Where the asymmetry is near 1, Vzz's sign and axis say little.", "The remaining notes are on the crystal's structure and ground state.", "The magnetic order is undecided, since the lowest states are too close to rank with confidence."]}, "run_times": {"this_property": ["r²SCAN single point with electric field gradients, 2 runs (16 atoms, spin-polarised): 35 s (324 k-points) and 58 s (704 k-points) on 16 vCPUs (AMD EPYC).", "r²SCAN single point (16 atoms, 324 k-points, spin-polarised): 49 s on 16 vCPUs (AMD EPYC).", "Together these used 38 vCPU-minutes."]}}